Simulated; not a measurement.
{"property": "adsorption energy", "adsorbate": "C6H6", "adsorbate_name": "benzene", "adsorbate_formula": "C6H6", "surface": "bare monoclinic ZrO₂(-111)", "series": ["Adsorption of substituted benzenes on bare monoclinic ZrO₂(-111), changing the substituent", "Adsorption of aromatic rings on bare monoclinic ZrO₂(-111), changing the ring", "Adsorption of C6H6 on bare oxides, changing the oxide"], "definition": "The energy of the slab with one adsorbate, less those of the relaxed clean slab and the free adsorbate, so that a negative one means binding. It has no zero-point, thermal or spin–orbit term.", "method": "Plane-wave PAW DFT, with a dipole correction and Gaussian smearing of 0.01 eV, extrapolated to none. r²SCAN+rVV10 relaxed the slabs at a cutoff of 570 eV with the Γ point. rev-vdW-DF2, RPBE-D3, HSE06-D3 and ωB97M-V are self-consistent single points on those structures, at 510 eV (570 for ωB97M-V). D3 is the dftd3 library's, with zero damping for RPBE and Becke–Johnson damping for HSE06. The free adsorbate is in a box, at Γ, relaxed from a conformer that the learned potential OrbMol chose. The DFT code's cutoffs are the middle of a smooth edge, and its single points have its search for lower electronic states. The slab's runs have no spin, and that with the adsorbate was tested for a magnetic state.", "slab": "The slab was cut from the bulk crystal, with 3 trilayers, of which the lowest is held. Its back is bare and relaxed. Its cell has 72 O and 36 Zr, and one adsorbate on one side, which is 0.75 per nm².", "search": "The learned potential PET-MAD with D3 and another learned potential proposed poses from 240 starts and 64 further moves. DFT took a few steps in 10 trials, and went on to relax 4. The search was for the whole molecule, and didn't look for its reactions, whose products may lie much lower. Starts were put in contact, so a barrier may lie between the gas and a structure here.", "known_errors": "Against 25 measured energies of small molecules on bare MgO, TiO₂ and ZnO, r²SCAN+rVV10 passed our check. It missed them by 0.12 eV on average (20% of their mean), always binding too strongly, and changes between like cases by 0.08 eV (23%). The other methods' errors in the energies were 9% in rev-vdW-DF2, 17% in RPBE-D3, 24% in HSE06-D3 and 19% in ωB97M-V. In 76 adsorptions of molecules on silicon and, less often, its oxide and nitride, mostly weak ones, the mean differences from our values corrected to CCSD(T) were 8% (0.05 eV) for r²SCAN+rVV10, 10% for rev-vdW-DF2, 12% for ωB97M-V, 15% for RPBE-D3 and 17% for HSE06-D3. In 70 random cases, two searches that were at least as thorough as this one differed by over 0.05 eV in five (by up to 1.2 eV, or about 50%), and in a sixth only one of them found a minimum with the molecule whole. So a lower structure is missed in a few per cent or more. In 25 cases, 1.3 to 2 times the area moved the energy by 0.02 eV on average (1%), and 0.19 at most. In 27 cases on nine crystalline faces, a slab half as thick again moved it by 0.01 eV on average (1%) and 0.08 at most, but on rutile TiO₂(110) the thickness moved it by up to 0.3 eV (12%).", "adsorption_energy_eV": {"r²SCAN+rVV10": -0.9, "rev-vdW-DF2": -0.72, "RPBE-D3": -0.77, "HSE06-D3": -1.05, "ωB97M-V": -1.0}, "agreement": "The 5 functionals agree on the sign. They span 0.33 eV, or 37% of r²SCAN+rVV10's value.", "log10_of_the_desorption_rate_per_s": {"about": "Only an estimate, which takes the binding energy for the barrier. Its prefactor of 1e16 per second is assumed, and could be off by two or three powers of ten. Each 0.1 eV of error in the energy is about another, and r²SCAN+rVV10 mostly binds too strongly, so the true rate is probably higher, and may lie outside the range. A reaction may come first.", "150 °C": {"r²SCAN+rVV10": 5, "range_over_the_functionals": [3, 7]}, "300 °C": {"r²SCAN+rVV10": 8, "range_over_the_functionals": [7, 10]}}, "in_r²SCAN+rVV10": {"geometry": {"about": "A bond here is a distance within 0.4 Å of the sum of two covalent radii, or 0.3 Å with H, and a partial one within about 0.7 Å.", "binding": "Its C is near enough to the surface's Zr for a long or partial bond.", "bonds_to_the_surface": {"adsorbate C (which had bonds to 2 C and 1 H) to surface Zr (which had bonds to 6 O)": {"ang": [3.03], "bond_index_ICOBI": [0.07]}}, "height_of_its_lowest_C_over_the_outermost_O_ang": 1.6, "angles_free_and_adsorbed_deg": {"at its bonded C": [[120.0, 120.0, 120.0], [119.4, 120.1, 120.4]]}, "largest_move_in_the_slab_but_for_H_ang": {"O": 0.19}, "shortest_distance_to_its_periodic_images_ang": 7.29}, "parts_of_the_energy_eV": {"straining_the_slab": 0.14, "straining_the_adsorbate": 0.01, "joining_the_two_in_those_shapes": -1.05}, "rVV10's_term_within_the_whole_eV": -0.44, "bader_charges_e": {"net_on_the_adsorbate's_atoms": 0.05, "at_its_closest_bonds_before_and_after": {"adsorbate C (which had bonds to 2 C and 1 H)": [-0.01, -0.09], "surface Zr (which had bonds to 6 O)": [2.65, 2.64]}}, "dipole_of_the_free_adsorbate_debye": 0.0, "shift_of_the_vacuum_level_on_adsorption_eV": -0.43, "structure": {"about": "In Å, from the slab's nearest atom, with z along the outward normal.", "cell_ang": [[11.97, 0.0, 0.0], [-4.981, 11.115, 0.0], [0.0, 0.0, 30.0]], "adsorbate": ["C 3.60 4.31 2.00", "C 4.14 3.06 2.31", "C 3.35 1.92 2.25", "C 2.01 2.02 1.89", "C 1.46 3.27 1.60", "C 2.25 4.42 1.66", "H 4.21 5.20 2.07", "H 5.19 2.99 2.56", "H 3.78 0.95 2.49", "H 1.39 1.13 1.81", "H 0.40 3.34 1.38", "H 1.81 5.39 1.46"], "nearest_atoms_of_the_slab": ["O 0.00 0.00 0.00", "O -0.25 2.54 -1.01", "O 0.67 7.37 -0.01", "O 3.64 6.50 -0.46", "O 6.34 3.69 0.00", "O 0.53 4.89 -1.17", "Zr 1.71 3.09 -1.41", "O 3.66 2.65 -0.71", "Zr 4.79 4.57 -0.89", "Zr 1.77 6.56 -1.46", "Zr -1.49 4.32 -1.19", "O 2.97 -0.94 -0.44", "O -2.68 2.77 -0.45", "O 6.09 6.27 -0.92", "Zr 4.18 0.61 -1.18", "Zr 1.10 -0.84 -1.43", "O 2.90 4.68 -2.14", "O 2.10 1.06 -1.95", "Zr -1.53 0.87 -0.92"]}}, "orbital_levels_from_the_vacuum_eV": {"about": "A thin slab's edges differ from a thick crystal's, and may be those of either face. An empty level within 1.2 eV of the vacuum is left out.", "r²SCAN+rVV10": {"clean_slab_over_the_whole_zone": {"highest_filled": -6.85, "lowest_empty": -2.74}, "free_adsorbate": {"highest_filled": -6.51}, "with_the_adsorbate_on_the_mesh": {"highest_filled": -6.45, "lowest_empty": -2.32, "shares_of_those_on_the_adsorbate": [0.0, 0.29]}}, "HSE06": {"clean_slab_over_the_whole_zone": {"highest_filled": -7.54, "lowest_empty": -2.34}, "free_adsorbate": {"highest_filled": -6.95}, "with_the_adsorbate_on_the_mesh": {"highest_filled": -7.15, "lowest_empty": -1.94, "shares_of_those_on_the_adsorbate": [0.0, 0.35]}}}, "runs_below": "They are those on the slab with its adsorbate, and any that ran out of memory. The references' had like inputs, and are left out with their warnings. The first steps were stopped after six on purpose, which the DFT code can call a failure.", "run_times": ["relaxations with a learned potential, and not DFT (120 atoms): 37 s on one shared H100.", "search for poses with the learned potential PET-MAD-S 1.6.0 and D3 (120 atoms): 2,197 s on 16 vCPUs (AMD EPYC).", "r²SCAN+rVV10 first steps from several poses in the DFT code, 3 runs (120 atoms): 521 to 913 s each on 8 vCPUs (AMD EPYC, Intel Xeon).", "r²SCAN+rVV10 relaxation, 4 runs (120 atoms): 272 to 615 s each on 8 vCPUs (AMD EPYC, Intel Xeon).", "r²SCAN+rVV10 single point, 2 runs (120 atoms): 539 to 915 s each on 8 vCPUs (Intel Xeon).", "rev-vdW-DF2 and RPBE single points (120 atoms): 104 s on 8 vCPUs (Intel Xeon).", "HSE06 single point (120 atoms): 638 s on 8 vCPUs (Intel Xeon).", "run in the DFT code that needed more memory: 1,735 s on 8 vCPUs (Intel Xeon).", "ωB97M-V single point (120 atoms): 1,577 s on 16 vCPUs (AMD EPYC)."]}